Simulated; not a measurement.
{"formula": "Ba2CeBr8", "space_group": "C2/m", "property": "refractive index and optical absorption", "method": {"name": "r²SCAN+rVV10 by independent particles, moved to HSE06's gap, without excitons, local fields, phonons or spin–orbit coupling", "program": "dft", "known_error": "In our tests on 54 crystals with direct gaps over 1.2 eV, it missed the refractive index measured below the gap by 3% on average, while Abbe numbers were about a quarter too high, and absorption near the edge was often only half the measured."}, "notes": ["The onsets share the error of HSE06's gap. In our three tests on gaps that end in an empty f level, HSE06 without spin–orbit coupling lay 0 to 1.1 eV above the measured optical gap.", "The remaining notes are on the crystal's structure and ground state.", "r²SCAN leaves the 4f electron of trivalent Ce at the Fermi level, which can make an insulator a metal. A partly filled 4f shell has several states in r²SCAN, and a calculation can end in one that is up to 0.1 eV per atom above the lowest."], "caution": "Some of these results are doubtful; see the notes after them.", "values": {"refractive_index_at_long_wavelengths": 1.88, "electronic_permittivity": 3.52, "refractive_index_at_589_nm": 2.02, "refractive_index_at_589_nm_by_polarisation": {"along a": 1.97, "along b": 2.02, "perpendicular to the ab plane": 2.08}, "birefringence_at_long_wavelengths": 0.054, "birefringence_at_589_nm": 0.116, "abbe_number": null, "onset_of_direct_absorption_at_1_per_μm_eV": 2.4, "onset_above_band_gap_eV": 0.33, "onset_of_direct_absorption_at_10_per_μm_eV": 2.77, "direct_absorption_at_589_nm_per_μm": 0, "efficiency_of_an_ideal_solar_cell_0.5_μm_thick_by_direct_absorption_percent": 12.8}, "structure": {"cell": {"a": 16.054, "b": 6.826, "c": 7.962, "beta": 95.23}, "sites": [["Ba", "4i", 0.1416, 0, 0.5598], ["Ce", "2a", 0, 0, 0], ["Br", "4i", 0.1713, 0, 0.9711], ["Br", "4i", 0.3141, 0, 0.4128], ["Br", "8j", 0.0192, 0.2568, 0.2719]], "relaxed_in": "r²SCAN+rVV10", "starting_structure": "a calculated one from the Alexandria database"}, "ground_state": {"method": "r²SCAN+rVV10", "program": "dft", "energy_above_hull_meV_per_atom": 108, "magnetic_order": "none"}, "notes_on_the_results": {"notes": ["Every transition is moved up by 1.15 eV, which makes the least direct gap 2.19 eV, as in HSE06. The band gap in HSE06 is 2.07 eV, and without phonons nothing is absorbed between the two.", "The transition across r²SCAN+rVV10's least direct gap, at Γ, is forbidden or nearly so: its Kane energy 2|p|²/m is under 0.01 eV. No transition at that point up to 3.0 eV higher has a mean Kane energy of 1 eV.", "Some polarisation reaches 1 per μm at 2.33 eV, and at 2.51 eV all of them do, a spread of 0.19 eV. The first polarisation lies nearly perpendicular to the ab plane and the last perpendicular to the bc plane, 76° apart.", "Up to 9 eV, the mean ε₂, smoothed by 0.1 eV, has peaks of 1.8 at 3.0 eV, 1.6 at 4.9 eV and 4.1 at 8.1 eV.", "The mean index rises by 0.2753 from 656 to 486 nm, for an Abbe number of 3.7, which doesn't count, since the crystal absorbs at or near those wavelengths.", "Sunlight (AM1.5G) offers 13.2 mA/cm² above the band gap of 2.07 eV, of which a film 500 nm thick on a mirror, with no reflection at its front, absorbs 7.9 by direct transitions. With only the radiative loss of a perfect absorber with that gap, a film's efficiency would be 12.8%. That is as uncertain as the absorption near the edge.", "The shift exceeds the gap that it corrects, so the strength of the absorption near the edge is uncertain. r²SCAN+rVV10 misplaces the f levels of Ce, so the transitions from or to them are unreliable.", "Spin–orbit coupling, which is left out, narrows the band gap by 0.07 eV, and may move the onsets by as much.", "The remaining notes are on the crystal's structure and ground state.", "At its size, the gap in r²SCAN+rVV10 is typically 20 to 40% too narrow, by our tests, and can be under half the real one.", "Its Ce comes out tetravalent, with no moment, which is doubtful in a compound without N, O, F or Cl: in our tests Ce was trivalent in all 30 such compounds that had a gap and a measured structure, though most of their formulas ask for that. So the real crystal, if it exists, may have moments on Ce, and then a narrower gap or none, whatever the method's usual error."]}, "run_times": {"this_property": ["HSE06 single point with band energies (11 atoms, 36 k-points, bands at 3 k-points): 3.7 min on 16 vCPUs (Intel Xeon).", "r²SCAN+rVV10 single point with independent-particle optics (11 atoms, 48 k-points, 24-point k-mesh for the optics, 139 bands, k·p interpolation between the k-points): 1.8 min on 4 vCPUs (Intel Xeon).", "r²SCAN+rVV10 single point with independent-particle optics (11 atoms, 48 k-points, 1 k-point for the optics, 42 empty bands): 99 s on 4 vCPUs (Intel Xeon).", "Together these used 73 vCPU-minutes."]}}